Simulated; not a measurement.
{"title": "The binding of Cu–B pairs in Al", "host": {"structure": "face-centred cubic", "space_group": "Fm-3m (225)", "sites_in_the_supercell": 108, "its_shortest_side_Å": 12.0}, "method": "Plane-wave PAW DFT in VASP 6.6.1, at 0 K and with no zero-point energy, in one periodic supercell of the ideal crystal. The learned potential PET-MAD proposed starts, and r²SCAN relaxed them. PBEsol and RPBE are single points on those structures, scaled to each one's own volume, and might themselves prefer others. r²SCAN is corrected to a denser k-mesh, on which the other two ran self-consistently. All three share r²SCAN's correction for elastic images. Relaxations were at a fixed lattice, at 420 eV on a 2×2×2 shifted mesh. The pairs' began shaken, and any symmetry that they nearly ended with was then made exact. The guests' values are from final single points at 500 eV, on a 4×4×4 shifted mesh in r²SCAN, with Gaussian smearing of 0.2 eV extrapolated to none. The denser mesh is 6×6×6 shifted, with r²SCAN's density held, so VASP warns of its stress and forces, which aren't used. The potential relaxed 33 placings of the pair, and r²SCAN 3 of those: the nearest few, and the potential's lowest. So a lower form, or a bound one further apart, can have been missed. Sites are compared without the correction for images, with a replaced atom going to the bulk. No run with a guest had spin.", "definitions": "A binding energy is the total energy of the two lone guests' cells, less that of the pair's cell and the perfect one, so it's positive where they attract. It's corrected for each cell's elastic energy with its periodic images, by point dipoles in an anisotropic continuum, from r²SCAN's stresses and stiffness in all three methods. Each guest is on the site that r²SCAN found lowest for it alone, of those listed as tried, and may shift in a pair. Only the lowest place of each sort is given, and another, such as a second kind of void, can lie within 0.03 eV. The host lacks only the atoms that the guests replace. No further vacancy, antisite or third guest takes part, and nothing precipitates, though any of those may lie far lower. Spins are collinear, with no spin–orbit coupling. A relaxation volume is that by which the free crystal would swell, and a moment is that in the atom's own sphere. A guest's neighbours are the host's atoms up to 0.35 Å beyond its nearest. A lone guest's offset of under 0.1 Å from its site may only be left from a shaken start.", "lab_check": "Pairs of a substitutional and an interstitial guest missed our mark against measurements. For O with Ti, V and Ta in Nb, r²SCAN binds too weakly by 0.19, 0.14 and 0.24 eV (27, 25 and 80%), so its mean error is 37% of their mean binding, where the mark was 30%. The signs and the order are right. Those measurements (Lauf and Altstetter, Acta Metall. 27, 1979) rest on a model of trapping in alloys of a few per cent. No other host, and no interstitial but O, was checked.", "known_errors": "The cell's size is probably the largest error. Going from 108 to 256 atoms moved r²SCAN's binding energy of the closest pair by 0.004 eV (2%) for Al–Al in Cu and 0.005 (10%) for Cu–Cu in Al, but by 0.08 (48%) for Ti–O in Al, whose greatest fell by 0.06 (60%). So one of under about 0.1 eV may be the cell's, even where the methods agree. Relaxing at the coarser settings can leave 0.02 eV, which is 20% of a weak binding of 0.1 eV. In five cases, denser meshes moved r²SCAN's by up to 0.024 eV (at most 14% of a case's largest), and the other two methods', with the shared correction, by up to 0.04 (at most 42%). In two, a higher cutoff with harder datasets moved them by up to 0.008 eV (5%). Those tests moved a lone guest's relaxation volume by up to 1.3 Å³ (20%). A harder search with the same potential, from another seed, found no lower pair in 6 of 6 cases. All these tests were in Al or Cu, but for one of the self-consistent mesh in Mo. Halving the smearing moves a binding energy by 0.005 eV on average (5% of a weak one), and by up to 0.025. No second code has repeated these values.", "host's_volume_per_atom_Å³": {"r²SCAN": 15.85, "PBEsol": 16.19, "RPBE": 16.76}, "lone_guests_in_r²SCAN": {"Cu": {"site": "in place of Al", "neighbours_Å": "12 Al at 2.78", "off_its_site_Å": 0.0, "Bader_charge": -0.82, "relaxation_volume_Å³": -6.3, "principal_elastic_dipoles_eV": [-3.7, -3.7, -3.7]}, "B": {"site": "between the sites", "other_sites_tried_eV_above_it": {"off-centre in a vacancy of Al": 0.66}, "neighbours_Å": "6 Al at 2.12", "Bader_charge": -3.61, "relaxation_volume_Å³": 11.0, "principal_elastic_dipoles_eV": [6.4, 6.4, 6.4]}}, "pairs": [{"distance_Å": 2.11, "binding_energy_eV": {"r²SCAN": 0.033, "PBEsol": 0.023, "RPBE": -0.035}, "of_which_the_corrections_eV": {"for_images": -0.015, "r²SCAN's_to_the_densest_mesh": 0.062}, "r²SCAN": {"shared_neighbours": 0, "host's_largest_move_Å": 0.12, "Cu": {"neighbours_Å": "4 Al at 2.58, 4 Al at 2.83", "off_its_site_Å": 0.35, "Bader_charge": -1.02}, "B": {"neighbours_Å": "4 Al at 2.13, 1 Al at 2.22", "Bader_charge": -3.12}}}, {"distance_Å": 3.59, "binding_energy_eV": {"r²SCAN": 0.059, "PBEsol": 0.046, "RPBE": 0.042}, "of_which_the_corrections_eV": {"for_images": -0.015, "r²SCAN's_to_the_densest_mesh": 0.053}, "r²SCAN": {"shared_neighbours": 3, "host's_largest_move_Å": 0.13, "Cu": {"neighbours_Å": "3 Al at 2.69, 6 Al at 2.78, 3 Al at 2.88", "off_its_site_Å": 0.14, "Bader_charge": -0.89}, "B": {"neighbours_Å": "6 Al at 2.12", "Bader_charge": -3.65}}}, {"distance_Å": 4.41, "binding_energy_eV": {"r²SCAN": 0.018, "PBEsol": 0.02, "RPBE": 0.013}, "of_which_the_corrections_eV": {"for_images": -0.015, "r²SCAN's_to_the_densest_mesh": 0.052}, "r²SCAN": {"shared_neighbours": 1, "host's_largest_move_Å": 0.19, "Cu": {"neighbours_Å": "1 Al at 2.66, 1 Al at 2.75, 1 Al at 2.77, 2 Al at 2.78, 5 Al at 2.79, 2 Al at 2.81", "off_its_site_Å": 0.02, "Bader_charge": -0.84}, "B": {"neighbours_Å": "4 Al at 2.12, 1 Al at 2.13, 1 Al at 2.14", "Bader_charge": -3.61}}}], "greatest_binding_energy_of_these_eV": {"r²SCAN": 0.059, "PBEsol": 0.046, "RPBE": 0.042}, "the_methods'_agreement": {"the_closest_form": "attracts in r²SCAN and PBEsol; repels in RPBE", "each_method's_lowest_form": "attracts in r²SCAN, PBEsol and RPBE", "methods_that_prefer_another_form_than_r²SCAN's_by_over_0.02_eV": "none"}, "pairing_constant": {"about": "The number of pairs over the product of the lone guests' numbers, all three counted per host atom, in a dilute solution at equilibrium. It's summed over the listed forms that bind, each by its number of orientations, and has no vibrational or magnetic entropy, so it's good only to an order of magnitude at best. It's less sure where a lone guest rattles on its site, as F does in Cu, whose 24 orientations could as well count as one. The guests may not move fast enough to reach it.", "log10_at_100_°C": {"r²SCAN": 2.0, "PBEsol": 2.0, "RPBE": 1.8}, "log10_at_400_°C": {"r²SCAN": 1.8, "PBEsol": 1.8, "RPBE": 1.7}}, "atoms_near_r²SCAN's_lowest_pair_Å": "Cu 0.00 0.00 0.00; B 2.07 2.07 -2.07; Al 2.04 2.04 0.04; Al 2.04 -0.04 -2.04; Al -0.04 2.04 -2.04; Al 2.08 2.08 -4.20; Al 2.08 4.20 -2.08; Al 4.20 2.08 -2.08; Al -1.90 0.07 1.90; Al -1.90 -1.90 -0.07; Al 0.07 -1.90 1.90; Al 2.04 0.07 1.89; Al -1.89 2.04 -0.07; Al 0.07 2.04 1.89; Al 2.04 -1.89 -0.07; Al -1.89 0.07 -2.04; Al 0.07 -1.89 -2.04", "doubts": ["Some of these results are doubtful; see the notes after them."], "notes_on_the_results": {"doubts": ["At 2.11, 3.59 and 4.41 Å, the correction to the densest mesh is over half the size of r²SCAN's binding energy, and a denser one could change it again. The methods share that mesh, so their agreement doesn't test it."]}, "run_times": ["a reference's energy against its size, by r²SCAN in VASP (1 atoms): 53 s on 32 vCPUs (AMD EPYC).", "a reference's energy against its size, by PBEsol in VASP (1 atoms): 31 s on 32 vCPUs (AMD EPYC).", "a reference's energy against its size, by RPBE in VASP (1 atoms): 35 s on 32 vCPUs (AMD EPYC).", "a relaxation by r²SCAN at the quick settings, in VASP, 10 runs (108 to 109 atoms): 159 to 1,277 s each on 32 vCPUs (AMD EPYC, Intel Xeon).", "the strained host, for its stiffness, by r²SCAN in VASP, 6 runs (1 atoms): 191 to 357 s each on 32 vCPUs (AMD EPYC).", "tests of the perfect cell for a distortion and a moment, by r²SCAN in VASP (108 atoms): 1,274 s on 32 vCPUs (AMD EPYC).", "a single point by r²SCAN at the final settings, and on a denser mesh with its density held, in VASP, 7 runs (108 to 109 atoms): 632 to 3,200 s each on 32 vCPUs (AMD EPYC, Intel Xeon).", "a search with the learned potential PET-MAD, 6 runs: 49 to 192 s each on 8 vCPUs (AMD EPYC, Intel Xeon).", "a single point by PBEsol at the final settings, in VASP, 6 runs (108 to 109 atoms): 220 to 2,298 s each on 32 vCPUs (AMD EPYC, Intel Xeon).", "a single point by RPBE at the final settings, in VASP, 6 runs (108 to 109 atoms): 330 to 2,694 s each on 32 vCPUs (AMD EPYC, Intel Xeon)."]}